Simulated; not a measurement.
{"formula": "Y4Bi2AsP", "space_group": "P2/m", "property": "plasma frequency and Fermi velocity", "method": {"name": "r²SCAN+rVV10", "program": "The DFT code and BoltzTraP2 26.3.1", "known_error": "In our tests on 28 metals, its plasma frequencies missed the measured ones by 13% in the median and were mostly too high, most of all in the magnets Fe and FeSn, at 1.7 and 2.6 times the measured."}, "notes": ["The sums over the Fermi surface are at 300 K, without spin–orbit coupling. The plasma frequency is Drude's, unscreened. All electrons are taken to have one mean free path λ, which isn't calculated. Correlations that make electrons heavier are left out."], "caution": "Some of these results are doubtful; see the notes after them.", "values": {"plasma_frequency_eV": 2.35, "rms_fermi_velocity_1e5_m_per_s": 6.37, "resistivity_times_mean_free_path_1e-16_ohm_m2": 58.3, "lowest_plasma_frequency_eV": 2.16, "highest_plasma_frequency_eV": 2.5, "resistivity_times_mean_free_path_along_best_axis_1e-16_ohm_m2": 52.2, "resistivity_times_mean_free_path_along_worst_axis_1e-16_ohm_m2": 67.2}, "structure": {"cell": {"a": 7.303, "b": 4.217, "c": 7.444, "beta": 109.07}, "sites": [["Y", "2m", 0.245, 0, 0.7256], ["Y", "2n", 0.2619, 0.5, 0.2762], ["Bi", "1a", 0, 0, 0], ["Bi", "1e", 0.5, 0.5, 0], ["As", "1f", 0, 0.5, 0.5], ["P", "1g", 0.5, 0, 0.5]], "relaxed_in": "r²SCAN+rVV10", "starting_structure": "a calculated one from the Alexandria database"}, "ground_state": {"method": "r²SCAN+rVV10", "program": "dft", "energy_above_hull_meV_per_atom": 41, "magnetic_order": "none"}, "notes_on_the_results": {"notes": ["The plasma frequency is 2.50 eV at 4° from a, 2.37 along b and 2.16 at 4° from the normal to the ab plane, with a root mean square of 2.35. On their own k-mesh, these sums have 0.14 states per eV and atom at the Fermi level.", "The resistivity times λ is 52.2 × 10⁻¹⁶ Ω m² at 7° from a, 57.6 along b and 67.2 at 7° from the normal to the ab plane, with a harmonic mean of 58.3.", "A check of the slopes at some points suggests that the interpolation makes the plasma frequency about 4% too low."]}, "run_times": {"this_property": ["r²SCAN+rVV10 single point with band energies, 19 runs (8 atoms, 224 k-points): from 11 s (bands at 100 k-points) to 40 s (bands at 2,198 k-points) on 16 vCPUs (AMD EPYC), summing to 8.5 min.", "BoltzTraP2, band interpolation and Boltzmann transport, 4 runs (8 atoms, 5 bands): from 4 s (100 irreducible k-points) to 20 s (1,921 irreducible k-points) on 4 vCPUs (AMD EPYC), summing to 34 s.", "BoltzTraP2, band interpolation and Boltzmann transport, 2 runs (8 atoms, 5 bands): 68 s (5,412 irreducible k-points) and 15 min (15,392 irreducible k-points) on 32 vCPUs (AMD EPYC).", "Together these used 11 vCPU-hours."]}}